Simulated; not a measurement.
{"material": "amorphous Sc₀.₆Ge₀.₄O₁.₇ on 4H-SiC", "family": "amorphous insulators on GaN and silicon carbide", "design": {"channel": "4H-SiC", "host": "Sc", "guest": "Ge", "share": 0.4, "nitrogen": 0}, "what": "one periodic stack of amorphous Sc₀.₆Ge₀.₄O₁.₇ and 4H-SiC(0001), with two interfaces", "formula": "Sc24C120Ge16H24O80Si120", "method": "Quenched from the melt with the learned potential PET-MAD, and partly relaxed in r²SCAN with the channel's inner planes held. The barriers use this stack's line-up, HSE06 edges for the channel, and dielectric-dependent PBE0 edges for the vibrating glass. The channel is two mirrored halves, whose backs are capped with hydrogen and face each other across a gap.", "check_against_measurements": {"summary": "Barriers for holes were compared with 18 photoemission values from three groups, mostly of simple oxides on GaN. A change of insulator within one group's values was 0.63 eV off, against 1.03 eV for predicting no change, but among the metal oxides alone it was hardly better than predicting no change. Barriers for electrons failed the same check (1.6 eV off, no better than no change), and oxynitrides, the interface's own dipole and the other properties are unchecked.", "properties": {"barrier for holes": {"bar": "missed, with an error in a change of 0.63 eV, where 0.5 was allowed and predicting no change gives 1.03", "least_change_taken_as_resolved": "0.65 eV"}}, "failed": {"barrier for electrons": "an error in a change of 1.63 eV, against a bar of 0.50 and 1.60 for predicting no change"}}, "known_limit": "Against 12 measured cases on GaN and SiC, ten of this method's conduction edges were within about 0.8 eV, as often high as low. MgO's was about 3 eV too low, and that of an oxide of Al and Ti 1.5 eV too high. So a change in the barrier for electrons between insulators was no better than predicting none.", "caveats": ["By our own rule, a cell is partly crystallised if its cations' strongest Bragg peak is over half a perfect crystal's. Glassy ones have 0.15 to 0.4 of it, and some lie between.", "The hybrid's gaps of these glasses can miss those of real films by about 2 eV either way. Silica's is 9.9 eV against a measured 8.9 (Afanas'ev and Stesmans, 2000), and MgO's barriers on GaN are 2.3 eV for holes and 0.1 for electrons, against a measured 1.2 and 2.8 (Supardan and colleagues, 2019)."], "quench_ps": 14.1, "partly_crystallised": false, "strongest_bragg_peak_of_the_cations": 0.376, "barriers_ev": {"electrons": 0.414, "holes": 2.497}, "r2scan_gap_at_one_k_point_ev": 2.644, "largest_force_left_ev_angstrom": 0.115, "structure_from_learned_potential": {"lattice_angstrom": [[9.228, 5.328, 0.0], [-9.228, 5.328, 0.0], [0.0, 0.0, 45.815]], "sites_fractional": [["Si", 0.0066, 0.5042, 0.5997], ["Si", 0.1686, 0.8331, 0.5994], ["Si", 0.0013, 0.9957, 0.5977], ["Si", 0.1672, 0.3321, 0.5988], ["Si", 0.3378, 0.6746, 0.5969], ["Si", 0.3383, 0.1744, 0.6002], ["Si", 0.5023, 0.5094, 0.5966], ["Si", 0.6708, 0.8392, 0.5962], ["Si", 0.5106, 0.0087, 0.6], ["Si", 0.6727, 0.3396, 0.5989], ["Si", 0.8311, 0.6651, 0.5989], ["Si", 0.8358, 0.1671, 0.5981], ["C", 0.1703, 0.6699, 0.5842], ["C", 0.3386, 0.0049, 0.5871], ["C", 0.169, 0.1663, 0.5851], ["C", 0.3322, 0.5024, 0.5844], ["C", 0.5045, 0.8404, 0.5839], ["C", 0.5034, 0.3398, 0.585], ["C", 0.67, 0.6713, 0.5838], ["C", 0.8378, 0.0025, 0.5838], ["C", 0.6718, 0.1718, 0.5845], ["C", 0.8385, 0.5038, 0.5852], ["C", 0.0001, 0.8299, 0.5846], ["C", 0.0021, 0.3346, 0.5854], ["Si", 0.1669, 0.6671, 0.5433], ["Si", 0.3344, 0.001, 0.5444], ["Si", 0.1673, 0.1665, 0.5436], ["Si", 0.3325, 0.5, 0.5431], ["Si", 0.5005, 0.8351, 0.543], ["Si", 0.5002, 0.3341, 0.5436], ["Si", 0.6676, 0.6673, 0.5428], ["Si", 0.8342, 0.0006, 0.5429], ["Si", 0.6674, 0.1675, 0.5434], ["Si", 0.8345, 0.5008, 0.5437], ["Si", 0.9998, 0.8321, 0.5435], ["Si", 0.0002, 0.3336, 0.5437], ["C", 0.1667, 0.5, 0.5296], ["C", 0.3333, 0.8333, 0.5296], ["C", 0.1667, 1.0, 0.5296], ["C", 0.3333, 0.3333, 0.5296], ["C", 0.5, 0.6667, 0.5296], ["C", 0.5, 0.1667, 0.5296], ["C", 0.6667, 0.5, 0.5296], ["C", 0.8333, 0.8333, 0.5296], ["C", 0.6667, 1.0, 0.5296], ["C", 0.8333, 0.3333, 0.5296], ["C", 0.0, 0.6667, 0.5296], ["C", 0.0, 0.1667, 0.5296], ["Si", 0.1667, 0.5, 0.4882], ["Si", 0.3333, 0.8333, 0.4882], ["Si", 0.1667, 1.0, 0.4882], ["Si", 0.3333, 0.3333, 0.4882], ["Si", 0.5, 0.6667, 0.4882], ["Si", 0.5, 0.1667, 0.4882], ["Si", 0.6667, 0.5, 0.4882], ["Si", 0.8333, 0.8333, 0.4882], ["Si", 0.6667, 1.0, 0.4882], ["Si", 0.8333, 0.3333, 0.4882], ["Si", 0.0, 0.6667, 0.4882], ["Si", 0.0, 0.1667, 0.4882], ["C", 0.1667, 0.6667, 0.4745], ["C", 0.3333, 0.0, 0.4745], ["C", 0.1667, 0.1667, 0.4745], ["C", 0.3333, 0.5, 0.4745], ["C", 0.5, 0.8333, 0.4745], ["C", 0.5, 0.3333, 0.4745], ["C", 0.6667, 0.6667, 0.4745], ["C", 0.8333, 0.0, 0.4745], ["C", 0.6667, 0.1667, 0.4745], ["C", 0.8333, 0.5, 0.4745], ["C", 0.0, 0.8333, 0.4745], ["C", 0.0, 0.3333, 0.4745], ["Si", 0.1667, 0.6667, 0.4333], ["Si", 0.3333, 0.0, 0.4333], ["Si", 0.1667, 0.1667, 0.4333], ["Si", 0.3333, 0.5, 0.4333], ["Si", 0.5, 0.8333, 0.4333], ["Si", 0.5, 0.3333, 0.4333], ["Si", 0.6667, 0.6667, 0.4333], ["Si", 0.8333, 0.0, 0.4333], ["Si", 0.6667, 0.1667, 0.4333], ["Si", 0.8333, 0.5, 0.4333], ["Si", 0.0, 0.8333, 0.4333], ["Si", 0.0, 0.3333, 0.4333], ["C", 1.0, 0.5, 0.4197], ["C", 0.1667, 0.8333, 0.4197], ["C", 0.0, 0.0, 0.4197], ["C", 0.1667, 0.3333, 0.4197], ["C", 0.3333, 0.6667, 0.4197], ["C", 0.3333, 0.1667, 0.4197], ["C", 0.5, 0.5, 0.4197], ["C", 0.6667, 0.8333, 0.4197], ["C", 0.5, 1.0, 0.4197], ["C", 0.6667, 0.3333, 0.4197], ["C", 0.8333, 0.6667, 0.4197], ["C", 0.8333, 0.1667, 0.4197], ["Si", 1.0, 0.5, 0.3783], ["Si", 0.1667, 0.8333, 0.3783], ["Si", 0.0, 0.0, 0.3783], ["Si", 0.1667, 0.3333, 0.3783], ["Si", 0.3333, 0.6667, 0.3783], ["Si", 0.3333, 0.1667, 0.3783], ["Si", 0.5, 0.5, 0.3783], ["Si", 0.6667, 0.8333, 0.3783], ["Si", 0.5, 1.0, 0.3783], ["Si", 0.6667, 0.3333, 0.3783], ["Si", 0.8333, 0.6667, 0.3783], ["Si", 0.8333, 0.1667, 0.3783], ["C", 0.1667, 0.6667, 0.3646], ["C", 0.3333, 0.0, 0.3646], ["C", 0.1667, 0.1667, 0.3646], ["C", 0.3333, 0.5, 0.3646], ["C", 0.5, 0.8333, 0.3646], ["C", 0.5, 0.3333, 0.3646], ["C", 0.6667, 0.6667, 0.3646], ["C", 0.8333, 0.0, 0.3646], ["C", 0.6667, 0.1667, 0.3646], ["C", 0.8333, 0.5, 0.3646], ["C", 0.0, 0.8333, 0.3646], ["C", 0.0, 0.3333, 0.3646], ["H", 0.1667, 0.6667, 0.3412], ["H", 0.3333, 0.0, 0.3412], ["H", 0.1667, 0.1667, 0.3412], ["H", 0.3333, 0.5, 0.3412], ["H", 0.5, 0.8333, 0.3412], ["H", 0.5, 0.3333, 0.3412], ["H", 0.6667, 0.6667, 0.3412], ["H", 0.8333, 0.0, 0.3412], ["H", 0.6667, 0.1667, 0.3412], ["H", 0.8333, 0.5, 0.3412], ["H", 0.0, 0.8333, 0.3412], ["H", 0.0, 0.3333, 0.3412], ["Si", 0.0005, 0.5018, 0.9993], ["Si", 0.1611, 0.8324, 0.9991], ["Si", 0.9972, 0.001, 0.0003], ["Si", 0.1624, 0.3313, 0.0019], ["Si", 0.3305, 0.671, 0.0007], ["Si", 0.3234, 0.1646, 0.9992], ["Si", 0.5081, 0.5056, 0.0007], ["Si", 0.6653, 0.8382, 0.9995], ["Si", 0.4943, 0.9992, 0.0007], ["Si", 0.6606, 0.3256, 0.998], ["Si", 0.8284, 0.6682, 0.999], ["Si", 0.834, 0.1678, 0.0001], ["C", 0.1637, 0.6683, 0.014], ["C", 0.3276, 1.0, 0.0134], ["C", 0.1621, 0.1659, 0.0147], ["C", 0.3345, 0.5016, 0.0127], ["C", 0.4975, 0.8347, 0.0139], ["C", 0.4969, 0.3315, 0.0123], ["C", 0.6672, 0.6716, 0.0143], ["C", 0.8325, 0.0017, 0.014], ["C", 0.6647, 0.1649, 0.0135], ["C", 0.8285, 0.4979, 0.0114], ["C", 0.9963, 0.8332, 0.0133], ["C", 0.9984, 0.3355, 0.0143], ["Si", 0.1661, 0.6672, 0.0549], ["Si", 0.3319, 0.9998, 0.0547], ["Si", 0.1658, 0.1661, 0.0554], ["Si", 0.3339, 0.5005, 0.0547], ["Si", 0.4997, 0.8337, 0.055], ["Si", 0.4996, 0.3327, 0.0544], ["Si", 0.6672, 0.6679, 0.0551], ["Si", 0.8333, 0.0002, 0.0549], ["Si", 0.6665, 0.1666, 0.0547], ["Si", 0.8322, 0.4994, 0.0539], ["Si", 0.9993, 0.8331, 0.0546], ["Si", 0.9995, 0.3337, 0.0552], ["C", 0.1667, 0.5, 0.0686], ["C", 0.3333, 0.8333, 0.0686], ["C", 0.1667, 1.0, 0.0686], ["C", 0.3333, 0.3333, 0.0686], ["C", 0.5, 0.6667, 0.0686], ["C", 0.5, 0.1667, 0.0686], ["C", 0.6667, 0.5, 0.0686], ["C", 0.8333, 0.8333, 0.0686], ["C", 0.6667, 1.0, 0.0686], ["C", 0.8333, 0.3333, 0.0686], ["C", 0.0, 0.6667, 0.0686], ["C", 0.0, 0.1667, 0.0686], ["Si", 0.1667, 0.5, 0.1099], ["Si", 0.3333, 0.8333, 0.1099], ["Si", 0.1667, 1.0, 0.1099], ["Si", 0.3333, 0.3333, 0.1099], ["Si", 0.5, 0.6667, 0.1099], ["Si", 0.5, 0.1667, 0.1099], ["Si", 0.6667, 0.5, 0.1099], ["Si", 0.8333, 0.8333, 0.1099], ["Si", 0.6667, 1.0, 0.1099], ["Si", 0.8333, 0.3333, 0.1099], ["Si", 0.0, 0.6667, 0.1099], ["Si", 0.0, 0.1667, 0.1099], ["C", 0.1667, 0.6667, 0.1237], ["C", 0.3333, 0.0, 0.1237], ["C", 0.1667, 0.1667, 0.1237], ["C", 0.3333, 0.5, 0.1237], ["C", 0.5, 0.8333, 0.1237], ["C", 0.5, 0.3333, 0.1237], ["C", 0.6667, 0.6667, 0.1237], ["C", 0.8333, 0.0, 0.1237], ["C", 0.6667, 0.1667, 0.1237], ["C", 0.8333, 0.5, 0.1237], ["C", 0.0, 0.8333, 0.1237], ["C", 0.0, 0.3333, 0.1237], ["Si", 0.1667, 0.6667, 0.1649], ["Si", 0.3333, 0.0, 0.1649], ["Si", 0.1667, 0.1667, 0.1649], ["Si", 0.3333, 0.5, 0.1649], ["Si", 0.5, 0.8333, 0.1649], ["Si", 0.5, 0.3333, 0.1649], ["Si", 0.6667, 0.6667, 0.1649], ["Si", 0.8333, 0.0, 0.1649], ["Si", 0.6667, 0.1667, 0.1649], ["Si", 0.8333, 0.5, 0.1649], ["Si", 0.0, 0.8333, 0.1649], ["Si", 0.0, 0.3333, 0.1649], ["C", 1.0, 0.5, 0.1785], ["C", 0.1667, 0.8333, 0.1785], ["C", 0.0, 0.0, 0.1785], ["C", 0.1667, 0.3333, 0.1785], ["C", 0.3333, 0.6667, 0.1785], ["C", 0.3333, 0.1667, 0.1785], ["C", 0.5, 0.5, 0.1785], ["C", 0.6667, 0.8333, 0.1785], ["C", 0.5, 1.0, 0.1785], ["C", 0.6667, 0.3333, 0.1785], ["C", 0.8333, 0.6667, 0.1785], ["C", 0.8333, 0.1667, 0.1785], ["Si", 1.0, 0.5, 0.2198], ["Si", 0.1667, 0.8333, 0.2198], ["Si", 0.0, 0.0, 0.2198], ["Si", 0.1667, 0.3333, 0.2198], ["Si", 0.3333, 0.6667, 0.2198], ["Si", 0.3333, 0.1667, 0.2198], ["Si", 0.5, 0.5, 0.2198], ["Si", 0.6667, 0.8333, 0.2198], ["Si", 0.5, 1.0, 0.2198], ["Si", 0.6667, 0.3333, 0.2198], ["Si", 0.8333, 0.6667, 0.2198], ["Si", 0.8333, 0.1667, 0.2198], ["C", 0.1667, 0.6667, 0.2336], ["C", 0.3333, 0.0, 0.2336], ["C", 0.1667, 0.1667, 0.2336], ["C", 0.3333, 0.5, 0.2336], ["C", 0.5, 0.8333, 0.2336], ["C", 0.5, 0.3333, 0.2336], ["C", 0.6667, 0.6667, 0.2336], ["C", 0.8333, 0.0, 0.2336], ["C", 0.6667, 0.1667, 0.2336], ["C", 0.8333, 0.5, 0.2336], ["C", 0.0, 0.8333, 0.2336], ["C", 0.0, 0.3333, 0.2336], ["H", 0.1667, 0.6667, 0.2569], ["H", 0.3333, 0.0, 0.2569], ["H", 0.1667, 0.1667, 0.2569], ["H", 0.3333, 0.5, 0.2569], ["H", 0.5, 0.8333, 0.2569], ["H", 0.5, 0.3333, 0.2569], ["H", 0.6667, 0.6667, 0.2569], ["H", 0.8333, 0.0, 0.2569], ["H", 0.6667, 0.1667, 0.2569], ["H", 0.8333, 0.5, 0.2569], ["H", 0.0, 0.8333, 0.2569], ["H", 0.0, 0.3333, 0.2569], ["O", 0.5212, 0.8056, 0.8449], ["O", 0.8575, 0.6207, 0.6894], ["O", 0.8599, 0.931, 0.7794], ["Sc", 0.4917, 0.6958, 0.7138], ["Ge", 0.6592, 0.2947, 0.826], ["Sc", 0.8453, 0.7555, 0.8393], ["O", 0.434, 0.05, 0.7557], ["O", 0.9669, 0.9411, 0.8562], ["Sc", 0.978, 0.8355, 0.773], ["O", 0.0265, 0.513, 0.6347], ["O", 0.4842, 0.2578, 0.8173], ["O", 0.1468, 0.6116, 0.7583], ["Ge", 0.7577, 0.4494, 0.7649], ["Ge", 0.0163, 0.0805, 0.882], ["O", 0.8476, 0.6196, 0.8644], ["O", 0.1869, 0.5024, 0.9163], ["O", 0.5592, 0.9008, 0.7894], ["Sc", 0.3558, 0.3808, 0.6595], ["O", 0.3867, 0.4888, 0.8475], ["O", 0.2987, 0.1561, 0.9638], ["O", 0.3017, 0.3213, 0.9206], ["O", 0.7912, 0.8053, 0.9188], ["O", 0.5029, 0.5412, 0.6324], ["O", 0.6676, 0.0928, 0.92], ["Sc", 0.0351, 0.1231, 0.6635], ["O", 0.5459, 0.3967, 0.678], ["O", 0.2976, 0.8304, 0.9045], ["Ge", 0.1648, 0.1657, 0.9398], ["Ge", 0.7013, 0.5646, 0.6689], ["Ge", 0.2209, 0.3004, 0.7272], ["O", 0.6747, 0.3459, 0.6339], ["O", 0.9949, 0.9747, 0.6331], ["O", 0.3616, 0.5823, 0.6782], ["Sc", 0.3441, 0.5077, 0.9467], ["O", 0.3234, 0.6702, 0.965], ["O", 0.8457, 0.1735, 0.9645], ["Sc", 0.1814, 0.6871, 0.9338], ["Sc", 0.5147, 0.5442, 0.7732], ["Ge", 0.5142, 0.714, 0.654], ["O", 0.0684, 0.9773, 0.6876], ["O", 0.4795, 0.9964, 0.9651], ["O", 0.004, 0.0079, 0.9638], ["Sc", 0.2167, 0.9755, 0.713], ["Sc", 0.5347, 0.0253, 0.7195], ["Ge", 0.3698, 0.9919, 0.8868], ["O", 0.8413, 0.0687, 0.8823], ["O", 0.5725, 0.3953, 0.7612], ["O", 0.7254, 0.0538, 0.7403], ["O", 0.8191, 0.6782, 0.9635], ["O", 0.5633, 0.8778, 0.68], ["O", 0.4047, 0.0679, 0.6943], ["O", 0.3531, 0.6941, 0.6329], ["O", 0.6315, 0.6463, 0.8124], ["Sc", 0.1658, 0.6061, 0.6664], ["Sc", 0.0093, 0.8037, 0.6626], ["O", 0.145, 0.8581, 0.7505], ["O", 0.1606, 0.2412, 0.8649], ["Sc", 0.9848, 0.3458, 0.9354], ["O", 0.6649, 0.8458, 0.6322], ["O", 0.4902, 0.6003, 0.9137], ["O", 0.7047, 0.3361, 0.8619], ["O", 0.87, 0.3741, 0.9029], ["Sc", 0.3043, 0.275, 0.8292], ["Sc", 0.1964, 0.4714, 0.7705], ["O", 0.0125, 0.1771, 0.9213], ["Ge", 0.5557, 0.1399, 0.9403], ["Sc", 0.5262, 0.1999, 0.6617], ["Sc", 0.7325, 0.1743, 0.8792], ["Ge", 0.7045, 0.0472, 0.6621], ["O", 0.6784, 0.1368, 0.8215], ["O", 0.3206, 0.358, 0.7898], ["O", 0.3535, 0.2005, 0.6363], ["O", 0.2012, 0.2804, 0.6899], ["O", 0.0676, 0.2921, 0.7436], ["Sc", 0.0045, 0.6051, 0.7228], ["Sc", 0.3883, 0.1923, 0.7731], ["O", 0.4152, 0.8137, 0.7308], ["O", 0.3375, 0.8963, 0.8135], ["O", 0.8392, 0.1494, 0.634], ["O", 0.2134, 0.0788, 0.804], ["O", 0.1712, 0.319, 0.6347], ["Ge", 0.5263, 0.9558, 0.8258], ["O", 0.5418, 0.0329, 0.636], ["O", 0.6174, 0.7368, 0.75], ["O", 0.9931, 0.6628, 0.9149], ["O", 0.8659, 0.0925, 0.6857], ["O", 0.6837, 0.1727, 0.6866], ["O", 0.6697, 0.8529, 0.9645], ["O", 0.8604, 0.6354, 0.7573], ["O", 0.636, 0.6841, 0.68], ["Ge", 0.6552, 0.628, 0.9313], ["O", 0.5283, 0.5252, 0.9646], ["O", 0.3686, 0.6211, 0.7946], ["O", 0.8154, 0.661, 0.6357], ["O", 0.1587, 0.8191, 0.6346], ["O", 0.6437, 0.2989, 0.962], ["Ge", 0.2009, 0.9385, 0.826], ["O", 0.0158, 0.5027, 0.9639], ["Sc", 0.3178, 0.8242, 0.7668], ["Sc", 0.9839, 0.8253, 0.9355], ["Ge", 0.4758, 0.6472, 0.8262], ["O", 0.258, 0.1674, 0.7385], ["O", 0.2553, 0.0123, 0.861], ["Ge", 0.7022, 0.9194, 0.7656], ["O", 0.4436, 0.1386, 0.9119], ["O", 0.0337, 0.4626, 0.6981], ["O", 0.1442, 0.8198, 0.9633], ["O", 0.8278, 0.3826, 0.7391], ["O", 0.0296, 0.7958, 0.8143], ["O", 0.1391, 0.7559, 0.6921], ["O", 0.5168, 0.0258, 0.8637], ["Ge", 0.8382, 0.522, 0.8956], ["Sc", 0.7898, 0.998, 0.9336], ["O", 0.6843, 0.4944, 0.9153], ["Sc", 0.8868, 0.2585, 0.7145], ["Sc", 0.2959, 0.4372, 0.8884], ["O", 0.7873, 0.4224, 0.8015], ["O", 0.1056, 0.0189, 0.911], ["O", 0.1616, 0.3247, 0.9658], ["O", 0.3538, 0.4869, 0.7379]]}, "structure_after_r2scan": {"lattice_angstrom": [[9.228, 5.328, 0.0], [-9.228, 5.328, 0.0], [0.0, 0.0, 45.815]], "sites_fractional": [["Si", 0.006, 0.5026, 0.5995], ["Si", 0.1681, 0.8316, 0.5991], ["Si", 0.0006, 0.9943, 0.5975], ["Si", 0.1665, 0.3303, 0.5987], ["Si", 0.3372, 0.6727, 0.5969], ["Si", 0.3379, 0.1724, 0.5999], ["Si", 0.502, 0.5078, 0.5964], ["Si", 0.6703, 0.838, 0.5962], ["Si", 0.5095, 0.0067, 0.5996], ["Si", 0.6723, 0.3379, 0.5988], ["Si", 0.8306, 0.6636, 0.5985], ["Si", 0.8352, 0.1659, 0.5979], ["C", 0.17, 0.6685, 0.5841], ["C", 0.3378, 0.0033, 0.587], ["C", 0.1684, 0.165, 0.585], ["C", 0.3319, 0.5009, 0.5844], ["C", 0.5038, 0.8385, 0.5839], ["C", 0.5033, 0.3386, 0.585], ["C", 0.6696, 0.6703, 0.5838], ["C", 0.8373, 0.0013, 0.5838], ["C", 0.6711, 0.1704, 0.5844], ["C", 0.838, 0.5023, 0.5851], ["C", 0.9998, 0.8289, 0.5845], ["C", 0.0018, 0.3335, 0.5854], ["Si", 0.1669, 0.6668, 0.5433], ["Si", 0.3343, 0.0007, 0.5443], ["Si", 0.1671, 0.1662, 0.5436], ["Si", 0.3322, 0.4996, 0.5431], ["Si", 0.5004, 0.8348, 0.543], ["Si", 0.5003, 0.334, 0.5436], ["Si", 0.6676, 0.6672, 0.5428], ["Si", 0.834, 0.0002, 0.5429], ["Si", 0.6674, 0.1673, 0.5434], ["Si", 0.8345, 0.5005, 0.5437], ["Si", 0.9996, 0.8317, 0.5434], ["Si", 0.0001, 0.3333, 0.5437], ["C", 0.1667, 0.5, 0.5296], ["C", 0.3333, 0.8333, 0.5296], ["C", 0.1667, 1.0, 0.5296], ["C", 0.3333, 0.3333, 0.5296], ["C", 0.5, 0.6667, 0.5296], ["C", 0.5, 0.1667, 0.5296], ["C", 0.6667, 0.5, 0.5296], ["C", 0.8333, 0.8333, 0.5296], ["C", 0.6667, 1.0, 0.5296], ["C", 0.8333, 0.3333, 0.5296], ["C", 0.0, 0.6667, 0.5296], ["C", 0.0, 0.1667, 0.5296], ["Si", 0.1667, 0.5, 0.4882], ["Si", 0.3333, 0.8333, 0.4882], ["Si", 0.1667, 1.0, 0.4882], ["Si", 0.3333, 0.3333, 0.4882], ["Si", 0.5, 0.6667, 0.4882], ["Si", 0.5, 0.1667, 0.4882], ["Si", 0.6667, 0.5, 0.4882], ["Si", 0.8333, 0.8333, 0.4882], ["Si", 0.6667, 1.0, 0.4882], ["Si", 0.8333, 0.3333, 0.4882], ["Si", 0.0, 0.6667, 0.4882], ["Si", 0.0, 0.1667, 0.4882], ["C", 0.1667, 0.6667, 0.4745], ["C", 0.3333, 0.0, 0.4745], ["C", 0.1667, 0.1667, 0.4745], ["C", 0.3333, 0.5, 0.4745], ["C", 0.5, 0.8333, 0.4745], ["C", 0.5, 0.3333, 0.4745], ["C", 0.6667, 0.6667, 0.4745], ["C", 0.8333, 0.0, 0.4745], ["C", 0.6667, 0.1667, 0.4745], ["C", 0.8333, 0.5, 0.4745], ["C", 0.0, 0.8333, 0.4745], ["C", 0.0, 0.3333, 0.4745], ["Si", 0.1667, 0.6667, 0.4333], ["Si", 0.3333, 0.0, 0.4333], ["Si", 0.1667, 0.1667, 0.4333], ["Si", 0.3333, 0.5, 0.4333], ["Si", 0.5, 0.8333, 0.4333], ["Si", 0.5, 0.3333, 0.4333], ["Si", 0.6667, 0.6667, 0.4333], ["Si", 0.8333, 0.0, 0.4333], ["Si", 0.6667, 0.1667, 0.4333], ["Si", 0.8333, 0.5, 0.4333], ["Si", 0.0, 0.8333, 0.4333], ["Si", 0.0, 0.3333, 0.4333], ["C", 1.0, 0.5, 0.4197], ["C", 0.1667, 0.8333, 0.4197], ["C", 0.0, 0.0, 0.4197], ["C", 0.1667, 0.3333, 0.4197], ["C", 0.3333, 0.6667, 0.4197], ["C", 0.3333, 0.1667, 0.4197], ["C", 0.5, 0.5, 0.4197], ["C", 0.6667, 0.8333, 0.4197], ["C", 0.5, 1.0, 0.4197], ["C", 0.6667, 0.3333, 0.4197], ["C", 0.8333, 0.6667, 0.4197], ["C", 0.8333, 0.1667, 0.4197], ["Si", 1.0, 0.5, 0.3783], ["Si", 0.1667, 0.8333, 0.3783], ["Si", 0.0, 0.0, 0.3783], ["Si", 0.1667, 0.3333, 0.3783], ["Si", 0.3333, 0.6667, 0.3783], ["Si", 0.3333, 0.1667, 0.3783], ["Si", 0.5, 0.5, 0.3783], ["Si", 0.6667, 0.8333, 0.3783], ["Si", 0.5, 1.0, 0.3783], ["Si", 0.6667, 0.3333, 0.3783], ["Si", 0.8333, 0.6667, 0.3783], ["Si", 0.8333, 0.1667, 0.3783], ["C", 0.1667, 0.6667, 0.3646], ["C", 0.3333, 0.0, 0.3646], ["C", 0.1667, 0.1667, 0.3646], ["C", 0.3333, 0.5, 0.3646], ["C", 0.5, 0.8333, 0.3646], ["C", 0.5, 0.3333, 0.3646], ["C", 0.6667, 0.6667, 0.3646], ["C", 0.8333, 0.0, 0.3646], ["C", 0.6667, 0.1667, 0.3646], ["C", 0.8333, 0.5, 0.3646], ["C", 0.0, 0.8333, 0.3646], ["C", 0.0, 0.3333, 0.3646], ["H", 0.1667, 0.6667, 0.3412], ["H", 0.3333, 0.0, 0.3412], ["H", 0.1667, 0.1667, 0.3412], ["H", 0.3333, 0.5, 0.3412], ["H", 0.5, 0.8333, 0.3412], ["H", 0.5, 0.3333, 0.3412], ["H", 0.6667, 0.6667, 0.3412], ["H", 0.8333, 0.0, 0.3412], ["H", 0.6667, 0.1667, 0.3412], ["H", 0.8333, 0.5, 0.3412], ["H", 0.0, 0.8333, 0.3412], ["H", 0.0, 0.3333, 0.3412], ["Si", 0.9999, 0.4988, 0.9993], ["Si", 0.161, 0.8296, 0.9991], ["Si", 0.996, 0.998, 0.0006], ["Si", 0.1612, 0.328, 0.0017], ["Si", 0.3301, 0.668, 0.0006], ["Si", 0.3227, 0.1615, 0.9991], ["Si", 0.5074, 0.5025, 0.0007], ["Si", 0.6639, 0.8343, 0.0003], ["Si", 0.494, 0.9964, 0.0007], ["Si", 0.6602, 0.3227, 0.998], ["Si", 0.8276, 0.6649, 0.9991], ["Si", 0.8331, 0.165, 0.0006], ["C", 0.1634, 0.6657, 0.0139], ["C", 0.3276, 0.9977, 0.0132], ["C", 0.1616, 0.1635, 0.0146], ["C", 0.3336, 0.4985, 0.0125], ["C", 0.4964, 0.8319, 0.014], ["C", 0.4964, 0.3289, 0.0121], ["C", 0.6664, 0.6683, 0.0145], ["C", 0.8315, 0.9988, 0.0142], ["C", 0.664, 0.1625, 0.0136], ["C", 0.8283, 0.4954, 0.0112], ["C", 0.996, 0.8306, 0.0132], ["C", 0.998, 0.3331, 0.0143], ["Si", 0.166, 0.6667, 0.0549], ["Si", 0.3318, 0.9994, 0.0546], ["Si", 0.1656, 0.1657, 0.0553], ["Si", 0.3337, 0.4999, 0.0547], ["Si", 0.4994, 0.8332, 0.055], ["Si", 0.4995, 0.3321, 0.0543], ["Si", 0.667, 0.6672, 0.0552], ["Si", 0.8331, 0.9997, 0.0551], ["Si", 0.6663, 0.1661, 0.0548], ["Si", 0.8321, 0.4988, 0.0539], ["Si", 0.9991, 0.8327, 0.0546], ["Si", 0.9995, 0.3333, 0.0552], ["C", 0.1667, 0.5, 0.0686], ["C", 0.3333, 0.8333, 0.0686], ["C", 0.1667, 1.0, 0.0686], ["C", 0.3333, 0.3333, 0.0686], ["C", 0.5, 0.6667, 0.0686], ["C", 0.5, 0.1667, 0.0686], ["C", 0.6667, 0.5, 0.0686], ["C", 0.8333, 0.8333, 0.0686], ["C", 0.6667, 1.0, 0.0686], ["C", 0.8333, 0.3333, 0.0686], ["C", 0.0, 0.6667, 0.0686], ["C", 0.0, 0.1667, 0.0686], ["Si", 0.1667, 0.5, 0.1099], ["Si", 0.3333, 0.8333, 0.1099], ["Si", 0.1667, 1.0, 0.1099], ["Si", 0.3333, 0.3333, 0.1099], ["Si", 0.5, 0.6667, 0.1099], ["Si", 0.5, 0.1667, 0.1099], ["Si", 0.6667, 0.5, 0.1099], ["Si", 0.8333, 0.8333, 0.1099], ["Si", 0.6667, 1.0, 0.1099], ["Si", 0.8333, 0.3333, 0.1099], ["Si", 0.0, 0.6667, 0.1099], ["Si", 0.0, 0.1667, 0.1099], ["C", 0.1667, 0.6667, 0.1237], ["C", 0.3333, 0.0, 0.1237], ["C", 0.1667, 0.1667, 0.1237], ["C", 0.3333, 0.5, 0.1237], ["C", 0.5, 0.8333, 0.1237], ["C", 0.5, 0.3333, 0.1237], ["C", 0.6667, 0.6667, 0.1237], ["C", 0.8333, 0.0, 0.1237], ["C", 0.6667, 0.1667, 0.1237], ["C", 0.8333, 0.5, 0.1237], ["C", 0.0, 0.8333, 0.1237], ["C", 0.0, 0.3333, 0.1237], ["Si", 0.1667, 0.6667, 0.1649], ["Si", 0.3333, 0.0, 0.1649], ["Si", 0.1667, 0.1667, 0.1649], ["Si", 0.3333, 0.5, 0.1649], ["Si", 0.5, 0.8333, 0.1649], ["Si", 0.5, 0.3333, 0.1649], ["Si", 0.6667, 0.6667, 0.1649], ["Si", 0.8333, 0.0, 0.1649], ["Si", 0.6667, 0.1667, 0.1649], ["Si", 0.8333, 0.5, 0.1649], ["Si", 0.0, 0.8333, 0.1649], ["Si", 0.0, 0.3333, 0.1649], ["C", 1.0, 0.5, 0.1785], ["C", 0.1667, 0.8333, 0.1785], ["C", 0.0, 0.0, 0.1785], ["C", 0.1667, 0.3333, 0.1785], ["C", 0.3333, 0.6667, 0.1785], ["C", 0.3333, 0.1667, 0.1785], ["C", 0.5, 0.5, 0.1785], ["C", 0.6667, 0.8333, 0.1785], ["C", 0.5, 1.0, 0.1785], ["C", 0.6667, 0.3333, 0.1785], ["C", 0.8333, 0.6667, 0.1785], ["C", 0.8333, 0.1667, 0.1785], ["Si", 1.0, 0.5, 0.2198], ["Si", 0.1667, 0.8333, 0.2198], ["Si", 0.0, 0.0, 0.2198], ["Si", 0.1667, 0.3333, 0.2198], ["Si", 0.3333, 0.6667, 0.2198], ["Si", 0.3333, 0.1667, 0.2198], ["Si", 0.5, 0.5, 0.2198], ["Si", 0.6667, 0.8333, 0.2198], ["Si", 0.5, 1.0, 0.2198], ["Si", 0.6667, 0.3333, 0.2198], ["Si", 0.8333, 0.6667, 0.2198], ["Si", 0.8333, 0.1667, 0.2198], ["C", 0.1667, 0.6667, 0.2336], ["C", 0.3333, 0.0, 0.2336], ["C", 0.1667, 0.1667, 0.2336], ["C", 0.3333, 0.5, 0.2336], ["C", 0.5, 0.8333, 0.2336], ["C", 0.5, 0.3333, 0.2336], ["C", 0.6667, 0.6667, 0.2336], ["C", 0.8333, 0.0, 0.2336], ["C", 0.6667, 0.1667, 0.2336], ["C", 0.8333, 0.5, 0.2336], ["C", 0.0, 0.8333, 0.2336], ["C", 0.0, 0.3333, 0.2336], ["H", 0.1667, 0.6667, 0.2569], ["H", 0.3333, 0.0, 0.2569], ["H", 0.1667, 0.1667, 0.2569], ["H", 0.3333, 0.5, 0.2569], ["H", 0.5, 0.8333, 0.2569], ["H", 0.5, 0.3333, 0.2569], ["H", 0.6667, 0.6667, 0.2569], ["H", 0.8333, 0.0, 0.2569], ["H", 0.6667, 0.1667, 0.2569], ["H", 0.8333, 0.5, 0.2569], ["H", 0.0, 0.8333, 0.2569], ["H", 0.0, 0.3333, 0.2569], ["O", 0.5213, 0.7915, 0.8442], ["O", 0.8567, 0.6132, 0.6891], ["O", 0.8574, 0.9165, 0.7793], ["Sc", 0.4901, 0.6815, 0.7136], ["Ge", 0.6582, 0.2786, 0.8248], ["Sc", 0.8485, 0.743, 0.8397], ["O", 0.4288, 0.034, 0.7545], ["O", 0.9685, 0.9266, 0.8575], ["Sc", 0.98, 0.8251, 0.7731], ["O", 0.0248, 0.5104, 0.6346], ["O", 0.483, 0.2421, 0.8165], ["O", 0.148, 0.599, 0.7582], ["Ge", 0.7575, 0.4374, 0.7644], ["Ge", 0.0184, 0.0747, 0.8815], ["O", 0.8508, 0.6037, 0.8638], ["O", 0.1868, 0.496, 0.9161], ["O", 0.5539, 0.8824, 0.7885], ["Sc", 0.3555, 0.3756, 0.6589], ["O", 0.3891, 0.4764, 0.8473], ["O", 0.2953, 0.1494, 0.9637], ["O", 0.2987, 0.3144, 0.9207], ["O", 0.7904, 0.8005, 0.9191], ["O", 0.5032, 0.5384, 0.6324], ["O", 0.6735, 0.0849, 0.9203], ["Sc", 0.0366, 0.1172, 0.6634], ["O", 0.5453, 0.3917, 0.6779], ["O", 0.3003, 0.8219, 0.9044], ["Ge", 0.1622, 0.1588, 0.9398], ["Ge", 0.7011, 0.5585, 0.6683], ["Ge", 0.2205, 0.2889, 0.727], ["O", 0.6738, 0.3429, 0.6339], ["O", 0.9946, 0.9718, 0.6329], ["O", 0.3609, 0.5745, 0.678], ["Sc", 0.3424, 0.5011, 0.9466], ["O", 0.3234, 0.6649, 0.9648], ["O", 0.8456, 0.1689, 0.965], ["Sc", 0.182, 0.6812, 0.9342], ["Sc", 0.5138, 0.5301, 0.7728], ["Ge", 0.5141, 0.7095, 0.6539], ["O", 0.0692, 0.9705, 0.6874], ["O", 0.4813, 0.9917, 0.965], ["O", 0.9998, 0.0031, 0.9638], ["Sc", 0.2163, 0.9647, 0.7124], ["Sc", 0.5335, 0.0111, 0.7181], ["Ge", 0.3747, 0.9826, 0.8866], ["O", 0.8546, 0.0801, 0.8767], ["O", 0.5722, 0.3816, 0.7607], ["O", 0.7223, 0.0387, 0.7399], ["O", 0.8178, 0.6733, 0.9633], ["O", 0.5612, 0.8719, 0.6796], ["O", 0.4043, 0.0583, 0.6937], ["O", 0.3532, 0.6904, 0.633], ["O", 0.634, 0.6329, 0.8121], ["Sc", 0.1655, 0.5978, 0.6658], ["Sc", 0.0082, 0.7969, 0.662], ["O", 0.1416, 0.8429, 0.7497], ["O", 0.1672, 0.2325, 0.8647], ["Sc", 0.9843, 0.3385, 0.9357], ["O", 0.6647, 0.8446, 0.6324], ["O", 0.4895, 0.5919, 0.9136], ["O", 0.7035, 0.3205, 0.8606], ["O", 0.868, 0.3678, 0.9036], ["Sc", 0.3064, 0.2621, 0.829], ["Sc", 0.1939, 0.4573, 0.7705], ["O", 0.007, 0.166, 0.9207], ["Ge", 0.5619, 0.1347, 0.9404], ["Sc", 0.5258, 0.1945, 0.6613], ["Sc", 0.7332, 0.1661, 0.8793], ["Ge", 0.7029, 0.0405, 0.661], ["O", 0.6735, 0.1205, 0.8189], ["O", 0.322, 0.3421, 0.7894], ["O", 0.3532, 0.1965, 0.636], ["O", 0.2032, 0.2731, 0.6896], ["O", 0.0671, 0.2809, 0.7431], ["Sc", 0.0036, 0.5965, 0.7221], ["Sc", 0.3873, 0.1784, 0.7727], ["O", 0.4127, 0.7996, 0.73], ["O", 0.3361, 0.8819, 0.8132], ["O", 0.8373, 0.149, 0.6338], ["O", 0.212, 0.0637, 0.8036], ["O", 0.171, 0.3168, 0.6346], ["Ge", 0.5255, 0.9411, 0.8251], ["O", 0.5396, 0.029, 0.6357], ["O", 0.6153, 0.7228, 0.7498], ["O", 0.9948, 0.66, 0.9151], ["O", 0.8639, 0.0833, 0.6848], ["O", 0.6832, 0.165, 0.6861], ["O", 0.6667, 0.8448, 0.9652], ["O", 0.861, 0.6239, 0.7576], ["O", 0.6366, 0.6789, 0.6795], ["Ge", 0.6548, 0.6222, 0.9319], ["O", 0.5271, 0.52, 0.9645], ["O", 0.369, 0.603, 0.7944], ["O", 0.8148, 0.6578, 0.6355], ["O", 0.1578, 0.816, 0.6343], ["O", 0.645, 0.2941, 0.9618], ["Ge", 0.2022, 0.926, 0.8261], ["O", 0.0159, 0.4974, 0.9637], ["Sc", 0.3175, 0.8116, 0.766], ["Sc", 0.985, 0.8215, 0.936], ["Ge", 0.4784, 0.6334, 0.8258], ["O", 0.2568, 0.1555, 0.7382], ["O", 0.2606, 0.004, 0.8606], ["Ge", 0.7001, 0.9055, 0.7653], ["O", 0.4528, 0.1319, 0.911], ["O", 0.0336, 0.4534, 0.6977], ["O", 0.1438, 0.8151, 0.9633], ["O", 0.8279, 0.3731, 0.7382], ["O", 0.0311, 0.7833, 0.8145], ["O", 0.1375, 0.7465, 0.6917], ["O", 0.5192, 0.0109, 0.8632], ["Ge", 0.8413, 0.5173, 0.8965], ["Sc", 0.7908, 0.9898, 0.936], ["O", 0.6847, 0.4913, 0.9147], ["Sc", 0.8868, 0.25, 0.7135], ["Sc", 0.2982, 0.431, 0.8883], ["O", 0.7869, 0.4066, 0.8006], ["O", 0.1073, 0.0135, 0.9112], ["O", 0.1585, 0.3184, 0.9654], ["O", 0.3536, 0.4743, 0.7378]]}, "definitions": "The barrier for holes is the channel's valence edge less the insulator's, and that for electrons is the insulator's conduction edge less the channel's. By our own rule, the glass's valence edge passes over one filled level for every 20 anions, which in oxides usually puts it 0.2 to 0.7 eV under the highest, and with nitrogen can put it further. Its conduction edge passes over up to as many empty levels that are spread over fewer than ten atoms.", "run_times": ["r²SCAN and HSE06 on the channel's crystal (8 atoms): 8 s on 16 vCPUs (Intel Xeon).", "melt, quench and vibrations of the glass with PET-MAD, 6 runs (108 atoms): 960 to 2,098 s each on 4 vCPUs (AMD EPYC, Intel Xeon).", "r²SCAN relaxation of the glass in the DFT code, 6 runs (108 atoms): 182 to 1,294 s each on 16 vCPUs (Intel Xeon).", "levels of the glass in the DFT code, once with HSE06 and twice with dielectric-dependent PBE0, 6 runs (108 atoms): 480 to 925 s each on 16 vCPUs (Intel Xeon).", "melt and quench of the insulator on the channel with PET-MAD, 10 runs (288 atoms): 1,098 to 3,209 s each on 16 vCPUs (AMD EPYC).", "r²SCAN relaxation of the stack in the DFT code, 10 runs (384 atoms): 217 to 687 s each on 16 vCPUs (Intel Xeon)."]}